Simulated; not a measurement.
{"material": "amorphous Al₉₀La₁₀ oxide", "family": "amorphous high-κ oxides", "design": {"base": "Al", "second": "La", "second_percent": 10, "third": null, "third_percent": 0, "fourth": null, "fourth_percent": 0, "nitrogen": 0}, "nominal_atomic_percent": {"Al": 36.0, "La": 4.0, "O": 60.0}, "method": "The learned potential PET-MAD-S 1.6 cooled 6 melts of about 100 atoms (starting temperature 3100 to 3500 K) at 69 to 77 K/ps, with its pressure corrected to DFT's, to 45% of their starting temperature, and then to 300 K in a few ps. r²SCAN+rVV10 then relaxed each glass's atoms and volume at 0 K. Springs kept the hot anions from pairing. So fast a quench leaves more disorder than a real glass has, and the composition may really crystallise or unmix. VASP then calculated the cells in r²SCAN+rVV10 at one k-point, without spin. A cell counts as relaxed if no force is over 0.15 eV/Å. A learned potential proposes how the ions follow a strain or a field, and directions in which it slides are pinned. That can leave one cell's modulus a fifth too high. The moduli are Voigt's averages, an upper bound. Neighbours are counted within 1.32 times the cation's usual distance to its three nearest anions, and their means are over the cations. The mean bond length averages each kind of bond's median. The formation energy is from the elements' crystals and molecules, whose runs had their own cutoff and k-meshes, with no correction. ε∞ and the Born charges are plain r²SCAN's. The spectrum is VASP's r²SCAN+U, with a U of 3 eV on La's 4f shell, in Dudarev's form. It is of independent electrons on a 2×2×2 mesh, with the empty bands raised by HSE06's shift from r²SCAN+U's levels. Tauc's line is fitted where α is 30,000 to 200,000 per cm, and no gap is given where it ends well below the cells' lowest transitions. The index is at 633 nm, from ε∞ in a finite field, with that spectrum's dispersion.", "check_against_measurements": {"summary": "Against measurements on dense films and bulk glasses of oxides and oxynitrides, this method's mean error, and its root-mean-square error in a change, were: density 1% low and 5% (45 cases); Young's modulus 18% low and 21% (29 cases); index 1% high and 3% (34 cases); dielectric constant κ 3% low and 37% (76 cases); Tauc gap 13% low and 23% (31 cases, and 1 with no value). Over amorphous materials of all sorts, they were 1% high and 2% for 50 bond lengths, and 1% high and 13% for 53 coordination numbers. No formation energy or thermal conductivity was compared. Those cases had no U on La, so the Tauc gap and the index with it haven't been compared with measurements.", "properties": {"density": {"bar": "met", "least_change_taken_as_resolved": "12%"}, "Young's modulus": {"bar": "missed, with an error in a change of 21% (23% among films), against a bar of 11% and 64% for predicting no change", "least_change_taken_as_resolved": "26%"}, "refractive index": {"bar": "missed, with an error in a change of 4.1% among films, against a bar of 3.5% and 19% for predicting no change", "least_change_taken_as_resolved": "7%"}, "dielectric constant κ": {"bar": "missed, with an error in a change of 37% (45% among films), against a bar of 15% and 90% for predicting no change", "least_change_taken_as_resolved": "57%"}, "Tauc gap": {"bar": "missed, with an error in a change of 23%, against a bar of 9% and 39% for predicting no change", "least_change_taken_as_resolved": "26%"}, "mean bond length": {"bar": "missed, with an error in a change of 2.7% among films, against a bar of 2% and 22% for predicting no change", "least_change_taken_as_resolved": "4%"}, "mean coordination number": {"bar": "missed, with an error in a change of 13% (15% among films), against a bar of 10% and 69% for predicting no change", "least_change_taken_as_resolved": "17%"}}}, "density_g_per_cm3": {"mean": 3.648, "standard_error": 0.031, "cells": 6}, "youngs_modulus_gpa": {"mean": 143.664, "standard_error": 4.201, "cells": 6}, "refractive_index": {"mean": 1.728, "standard_error": 0.008, "cells": 4}, "static_dielectric_constant": {"mean": 11.07, "standard_error": 1.163, "cells": 4}, "tauc_gap_ev": {"mean": 5.943, "standard_error": 0.05, "cells": 4}, "mean_coordination": {"mean": 4.833, "standard_error": 0.046, "cells": 6}, "mean_bond_length_angstrom": {"mean": 1.919, "standard_error": 0.006, "cells": 6}, "formation_energy_ev_per_atom": {"mean": -3.291, "standard_error": 0.004, "cells": 6}, "reuss_lower_bound_on_youngs_modulus_gpa": 128.596, "neighbours": {"Al": {"O": {"number": 4.532, "median_distance_angstrom": 1.803}}, "La": {"O": {"number": 7.542, "median_distance_angstrom": 2.545}}, "O": {"Al": {"number": 2.719, "median_distance_angstrom": 1.803}, "La": {"number": 0.503, "median_distance_angstrom": 2.545}}}, "spectrum": {"note": "Near and below the gap it includes the defect states that so fast a quench leaves.", "photon_energy_ev": [4.9, 5.4, 5.9, 6.4, 6.9, 7.4, 7.9, 8.4, 8.9], "epsilon_2": [0.0, 0.0, 0.04, 0.115, 0.298, 0.632, 1.132, 1.588, 1.974]}, "notes_on_the_results": {"remarks": ["HSE06's highest filled and lowest empty levels at Γ, which may be a defect's, lie 5.73, 5.43, 5.46, 5.70 eV apart in the cells. It puts the six levels on each side of the gap 1.19 eV further apart, on average, than r²SCAN+U does.", "Tauc's line is fitted to the cells' mean r²SCAN+U spectrum of independent electrons, raised by that much, where α is 30,000 to 200,000 cm⁻¹. α first reaches 10,000 cm⁻¹ at 6.15 eV and 100,000 cm⁻¹ at 7.30 eV.", "The cells' own indices are 1.750, 1.729, 1.713, 1.721, and those cells' mean density is 3.645 g/cm³."]}, "run_times": ["melt and quench on the learned potential PET-MAD-S 1.6 (with VASP's single points, to correct its pressure), 6 runs (100 atoms): 3,091 to 5,329 s each on 4 vCPUs (AMD EPYC, Intel Xeon).", "r²SCAN+rVV10 relaxation in VASP, 6 runs (100 atoms): 282 to 1,066 s each on 16 vCPUs (AMD EPYC, Intel Xeon).", "r²SCAN response to a field in VASP, 4 runs (100 atoms): 1,455 to 1,834 s each on 16 vCPUs (AMD EPYC).", "r²SCAN+rVV10 force constants in VASP, 4 runs (100 atoms): 581 to 779 s each on 16 vCPUs (AMD EPYC).", "r²SCAN+rVV10 elastic constants in VASP, 6 runs (100 atoms): 718 to 1,383 s each on 16 vCPUs (AMD EPYC, Intel Xeon).", "HSE06 levels in VASP, 4 runs (100 atoms): 159 to 311 s each on 16 vCPUs (AMD EPYC).", "r²SCAN+U levels in VASP, 4 runs (100 atoms): 116 to 191 s each on 4 vCPUs (AMD EPYC, Intel Xeon).", "r²SCAN+U optical spectrum in VASP, 4 runs (100 atoms): 372 to 498 s each on 16 vCPUs (AMD EPYC, Intel Xeon)."]}